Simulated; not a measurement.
{"series": "Ions by the loss of SH from Sb(SH)ₙ, in the gas", "what_changes": "the number of SH ligands, n", "about": "These values are gathered from the members' own records, and the series may have further members that aren't given here. A pair of members is compared in the methods that have both. The methods disagree on it if two put it in opposite orders, each by more than any stated margin, and it's otherwise too close to tell if one is within that margin. Signs are counted likewise. A percentage is null where the mean size is within the margin. Agreement between methods doesn't show that they're right.", "quantities": [{"quantity": "the threshold at 0 K of dissociative attachment, with the electron on what is lost, in eV", "methods_and_checks": ["A threshold is the least energy that an electron has to bring for the parts at rest, with no barrier or resonance calculated, and a negative one means that the step gives out energy. Single points in PySCF, in a triple-zeta basis with diffuse functions (quadruple zeta for CCSD(T)), on ωB97X-D3(BJ) structures, with a shared spin–orbit shift and, unless the value is vertical, zero-point energy. A member may never have been made. Each ion has the lowest form that any start reached. Other isomers weren't searched for, and may lie lower. Thresholds of attachment aren't checked against measurements."], "members": [{"member": "e⁻ + Sb(SH) → Sb + SH⁻", "ωB97M-V": 0.12, "PBE0-D3(BJ)": 0.26, "r²SCAN-D4": 0.23, "B2GP-PLYP-D3(BJ)": 0.16, "CCSD(T)": -0.01}, {"member": "e⁻ + Sb(SH)2 → Sb(SH) + SH⁻", "ωB97M-V": 0.18, "PBE0-D3(BJ)": 0.3, "r²SCAN-D4": 0.24, "B2GP-PLYP-D3(BJ)": 0.25, "CCSD(T)": 0.13}, {"member": "e⁻ + Sb(SH)3 → Sb(SH)2 + SH⁻", "ωB97M-V": 0.25, "PBE0-D3(BJ)": 0.35, "r²SCAN-D4": 0.27, "B2GP-PLYP-D3(BJ)": 0.34, "CCSD(T)": 0.27}], "agreement": {"margin": 0.05, "all methods": {"on_each_member's_sign": {"agree": 2, "disagree": 0, "too_close_to_tell": 1}, "on_each_pair's_order": {"agree": 0, "disagree": 0, "too_close_to_tell": 3}}, "PBE0-D3(BJ) against ωB97M-V": {"on_each_member's_sign": {"agree": 3, "disagree": 0}, "on_each_pair's_order": {"agree": 1, "disagree": 0, "too_close_to_tell": 2}, "mean_difference": 0.12, "mean_absolute_difference_as_percent_of_the_mean_size": 65.5, "mean_absolute_difference_in_changes_between_members_as_percent_of_their_mean_size": 30.8}, "r²SCAN-D4 against ωB97M-V": {"on_each_member's_sign": {"agree": 3, "disagree": 0}, "on_each_pair's_order": {"agree": 0, "disagree": 0, "too_close_to_tell": 3}, "mean_difference": 0.0633, "mean_absolute_difference_as_percent_of_the_mean_size": 34.5, "mean_absolute_difference_in_changes_between_members_as_percent_of_their_mean_size": 69.2}, "B2GP-PLYP-D3(BJ) against ωB97M-V": {"on_each_member's_sign": {"agree": 3, "disagree": 0}, "on_each_pair's_order": {"agree": 3, "disagree": 0}, "mean_difference": 0.0667, "mean_absolute_difference_as_percent_of_the_mean_size": 36.4, "mean_absolute_difference_in_changes_between_members_as_percent_of_their_mean_size": 38.5}, "CCSD(T) against ωB97M-V": {"on_each_member's_sign": {"agree": 2, "disagree": 0, "too_close_to_tell": 1}, "on_each_pair's_order": {"agree": 3, "disagree": 0}, "mean_difference": -0.0533, "mean_absolute_difference_as_percent_of_the_mean_size": 36.4, "mean_absolute_difference_in_changes_between_members_as_percent_of_their_mean_size": 115.4}}}, {"quantity": "the threshold at 0 K of dissociative ionisation, in eV", "methods_and_checks": ["A threshold is the least energy that an electron has to bring for the parts at rest, with no barrier or resonance calculated, and a negative one means that the step gives out energy. Single points in PySCF, in a triple-zeta basis with diffuse functions (quadruple zeta for CCSD(T)), on ωB97X-D3(BJ) structures, with a shared spin–orbit shift and, unless the value is vertical, zero-point energy. A member may never have been made. Each ion has the lowest form that any start reached. Other isomers weren't searched for, and may lie lower. The check that follows covers only the members that are marked as within it. On 16 measured thresholds of dissociative ionisation (of halomethanes, three hydrides and three carbonyls), ωB97M-V is off by a mean of 0.25 eV (2.1%), which passes the limit of 3% that was set beforehand, as do its trends."], "members": [{"member": "e⁻ + Sb(SH) → Sb⁺ + SH + 2 e⁻", "note": "One determinant may give only part of the spin–orbit lowering of the free Sb⁺, so thresholds that produce it may be too high.", "ωB97M-V": 10.97, "PBE0-D3(BJ)": 11.18, "r²SCAN-D4": 11.3, "B2GP-PLYP-D3(BJ)": 10.95, "CCSD(T)": 10.94}, {"member": "e⁻ + Sb(SH)2 → Sb(SH)⁺ + SH + 2 e⁻", "ωB97M-V": 10.3, "PBE0-D3(BJ)": 10.39, "r²SCAN-D4": 10.37, "B2GP-PLYP-D3(BJ)": 10.24, "CCSD(T)": 10.25}, {"member": "e⁻ + Sb(SH)3 → Sb(SH)2⁺ + SH + 2 e⁻", "ωB97M-V": 9.84, "PBE0-D3(BJ)": 9.84, "r²SCAN-D4": 9.76, "B2GP-PLYP-D3(BJ)": 9.76, "CCSD(T)": 9.81}], "agreement": {"margin": 0.05, "all methods": {"on_each_member's_sign": {"agree": 3, "disagree": 0}, "on_each_pair's_order": {"agree": 3, "disagree": 0}}, "PBE0-D3(BJ) against ωB97M-V": {"on_each_member's_sign": {"agree": 3, "disagree": 0}, "on_each_pair's_order": {"agree": 3, "disagree": 0}, "mean_difference": 0.1, "mean_absolute_difference_as_percent_of_the_mean_size": 1.0, "mean_absolute_difference_in_changes_between_members_as_percent_of_their_mean_size": 18.6}, "r²SCAN-D4 against ωB97M-V": {"on_each_member's_sign": {"agree": 3, "disagree": 0}, "on_each_pair's_order": {"agree": 3, "disagree": 0}, "mean_difference": 0.107, "mean_absolute_difference_as_percent_of_the_mean_size": 1.5, "mean_absolute_difference_in_changes_between_members_as_percent_of_their_mean_size": 36.3}, "B2GP-PLYP-D3(BJ) against ωB97M-V": {"on_each_member's_sign": {"agree": 3, "disagree": 0}, "on_each_pair's_order": {"agree": 3, "disagree": 0}, "mean_difference": -0.0533, "mean_absolute_difference_as_percent_of_the_mean_size": 0.5, "mean_absolute_difference_in_changes_between_members_as_percent_of_their_mean_size": 5.3}, "CCSD(T) against ωB97M-V": {"on_each_member's_sign": {"agree": 3, "disagree": 0}, "on_each_pair's_order": {"agree": 3, "disagree": 0}, "mean_difference": -0.0367, "mean_absolute_difference_as_percent_of_the_mean_size": 0.4, "mean_absolute_difference_in_changes_between_members_as_percent_of_their_mean_size": 1.8}}}, {"quantity": "the threshold at 0 K of dissociative attachment, with the electron on what remains, in eV", "methods_and_checks": ["A threshold is the least energy that an electron has to bring for the parts at rest, with no barrier or resonance calculated, and a negative one means that the step gives out energy. Single points in PySCF, in a triple-zeta basis with diffuse functions (quadruple zeta for CCSD(T)), on ωB97X-D3(BJ) structures, with a shared spin–orbit shift and, unless the value is vertical, zero-point energy. A member may never have been made. Each ion has the lowest form that any start reached. Other isomers weren't searched for, and may lie lower. Thresholds of attachment aren't checked against measurements."], "members": [{"member": "e⁻ + Sb(SH) → Sb⁻ + SH", "ωB97M-V": 1.32, "PBE0-D3(BJ)": 1.39, "r²SCAN-D4": 1.36, "B2GP-PLYP-D3(BJ)": 1.37, "CCSD(T)": 1.25}, {"member": "e⁻ + Sb(SH)2 → Sb(SH)⁻ + SH", "ωB97M-V": 0.99, "PBE0-D3(BJ)": 1.09, "r²SCAN-D4": 1.06, "B2GP-PLYP-D3(BJ)": 1.05, "CCSD(T)": 0.96}, {"member": "e⁻ + Sb(SH)3 → Sb(SH)2⁻ + SH", "ωB97M-V": 0.66, "PBE0-D3(BJ)": 0.76, "r²SCAN-D4": 0.73, "B2GP-PLYP-D3(BJ)": 0.73, "CCSD(T)": 0.65}], "agreement": {"margin": 0.05, "all methods": {"on_each_member's_sign": {"agree": 3, "disagree": 0}, "on_each_pair's_order": {"agree": 3, "disagree": 0}}, "PBE0-D3(BJ) against ωB97M-V": {"on_each_member's_sign": {"agree": 3, "disagree": 0}, "on_each_pair's_order": {"agree": 3, "disagree": 0}, "mean_difference": 0.09, "mean_absolute_difference_as_percent_of_the_mean_size": 9.1, "mean_absolute_difference_in_changes_between_members_as_percent_of_their_mean_size": 4.5}, "r²SCAN-D4 against ωB97M-V": {"on_each_member's_sign": {"agree": 3, "disagree": 0}, "on_each_pair's_order": {"agree": 3, "disagree": 0}, "mean_difference": 0.06, "mean_absolute_difference_as_percent_of_the_mean_size": 6.1, "mean_absolute_difference_in_changes_between_members_as_percent_of_their_mean_size": 4.5}, "B2GP-PLYP-D3(BJ) against ωB97M-V": {"on_each_member's_sign": {"agree": 3, "disagree": 0}, "on_each_pair's_order": {"agree": 3, "disagree": 0}, "mean_difference": 0.06, "mean_absolute_difference_as_percent_of_the_mean_size": 6.1, "mean_absolute_difference_in_changes_between_members_as_percent_of_their_mean_size": 3.0}, "CCSD(T) against ωB97M-V": {"on_each_member's_sign": {"agree": 3, "disagree": 0}, "on_each_pair's_order": {"agree": 3, "disagree": 0}, "mean_difference": -0.0367, "mean_absolute_difference_as_percent_of_the_mean_size": 3.7, "mean_absolute_difference_in_changes_between_members_as_percent_of_their_mean_size": 9.1}}}]}